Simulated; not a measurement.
{"formula": "Sc2IrGe", "space_group": "P2_1/m", "property": "relaxed structure and formation energy", "method": {"name": "r²SCAN", "program": "dft", "known_error": "On alloys and other crystals with few anions or none in our tests, it missed measured formation enthalpies by 0.05 eV per atom and volumes by 1.5% on average. Its competing phases and elements may have used any of our builds. Put on one zero, their energies agreed within 0.13 meV per atom in nine of ten, but about one magnetic run in fifty ended in another state."}, "notes": ["A learned potential took the relaxation's first steps, and DFT finished it. No distortion of lower symmetry was looked for, except any that an order of spins or orbitals brings, so the crystal may be unstable against one.", "The values with spin–orbit coupling rest on a further run, with no atom moved. All the others leave it out.", "The hull is built from a list of measured and predicted phases of these elements, in the same method. Most of those were relaxed by a learned potential and then loosely by DFT, which in a few left the potential's cell as it was.", "In our tests the cohesive energies of 22 transition metals missed by 0.4 eV per atom on average, and a compound carries its elements' errors in proportion.", "The states at the Fermi level are averaged over about 0.1 eV.", "A label such as Sc1 counts that element's sites, in the structure's order.", "The formation energy is relative to hcp Sc (ferromagnetic in r²SCAN, unlike the real metal; the moments lower that metal by about 40 meV per Sc atom), fcc Ir and diamond Ge.", "Our list of phases has no other structure of this formula, so none was compared."], "structure": {"cell": {"a": 5.455, "b": 4.329, "c": 6.671, "beta": 110.73}, "sites": [["Sc", "2e", 0.1848, 0.25, 0.43], ["Sc", "2e", 0.2314, 0.25, 0.9121], ["Ir", "2e", 0.645, 0.25, 0.296], ["Ge", "2e", 0.6733, 0.25, 0.7829]], "relaxed_in": "r²SCAN", "before_relaxation": {"source": "a calculated one from the Alexandria database", "space_group": "P2_1/m", "cell": {"a": 5.498, "b": 4.37, "c": 6.68, "beta": 111.71}, "sites": [["Sc", "2e", 0.1807, 0.25, 0.4253], ["Sc", "2e", 0.2331, 0.25, 0.9115], ["Ir", "2e", 0.6452, 0.25, 0.2991], ["Ge", "2e", 0.6742, 0.25, 0.7831]]}}, "values": {"formation_energy_eV_per_atom": -0.949, "energy_above_hull_meV_per_atom": 72, "cohesive_energy_eV_per_atom": 5.71, "band_gap_eV": 0.0, "states_at_fermi_level_per_eV_per_atom": 0.49, "unenhanced_sommerfeld_coefficient_mJ_per_K2_per_mol_of_atoms": 1.17, "density_g_per_cm3": 8.0, "volume_Å3_per_atom": 18.42, "magnetic_order": "none", "formation_energy_with_spin_orbit_eV_per_atom": -0.942, "band_gap_with_spin_orbit_eV": 0.0, "states_at_fermi_level_with_spin_orbit_per_eV_per_atom": 0.48, "dimensions_of_bonding": 3, "is_polar": false, "nearest_neighbours_Å": {"Ir–Ge": 2.71, "Sc–Ir": 2.75}, "neighbours": {"Sc1": "4 Ir (1 at 2.76, 2 at 2.77 and 1 at 2.95 Å), 3 Ge (2 at 2.84 and 1 at 2.86 Å) and 6 Sc at 3.14 to 3.55 Å", "Sc2": "3 Ir (1 at 2.75 and 2 at 2.78 Å), 4 Ge (1 at 2.83, 1 at 2.86 and 2 at 2.89 Å) and 6 Sc at 3.14 to 3.55 Å", "Ir": "3 Ge (2 at 2.71 and 1 at 3.20 Å) and 7 Sc at 2.75 to 2.95 Å", "Ge": "3 Ir (2 at 2.71 and 1 at 3.20 Å) and 7 Sc at 2.83 to 2.89 Å"}, "lowest_mixture_of_other_formulas": [{"formula": "Sc5Ge4", "space_group": "Pnma", "share_of_atoms": 0.45, "formation_energy_eV_per_atom": -0.927, "structure_is_from": "the Materials Project"}, {"formula": "ScIr", "space_group": "Pm-3m", "share_of_atoms": 0.4, "formation_energy_eV_per_atom": -1.122, "structure_is_from": "the Materials Project"}, {"formula": "ScIrGe", "space_group": "Pnma", "share_of_atoms": 0.15, "formation_energy_eV_per_atom": -1.035, "structure_is_from": "the Materials Project"}], "energy_above_that_mixture_meV_per_atom": 72}, "notes_on_the_results": {"notes": ["No lower state came from starting with parallel spins."]}, "run_times": {"relaxation_and_ground_state": ["The learned potential PET-MAD, first guess at the structure, which DFT may not use (8 atoms): 12 s on 4 vCPUs (AMD EPYC).", "r²SCAN single point, 4 runs (8 atoms): from 9 s (216 k-points, light settings) to 24 s (216 k-points, spin-polarised, light settings) on 4 vCPUs (AMD EPYC), summing to 66 s.", "r²SCAN single point (8 atoms, 560 k-points): 10 s on 16 vCPUs (AMD EPYC).", "r²SCAN relaxation (8 atoms, 270 k-points, 7 steps): 14 s on 16 vCPUs (AMD EPYC).", "r²SCAN single point with band energies (8 atoms, 294 k-points, bands at 420 k-points): 12 s on 16 vCPUs (AMD EPYC).", "r²SCAN single point with density of states (8 atoms, 150 k-points, 1,200-point k-mesh for the density of states): 10 s on 16 vCPUs (AMD EPYC).", "r²SCAN+SOC single point with density of states (8 atoms, 150 k-points, 1,200-point k-mesh for the density of states): 31 s on 16 vCPUs (AMD EPYC).", "Together these used 26 vCPU-minutes."]}}